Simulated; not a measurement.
{"material": "amorphous Si₄₇Na₂₈B₂₅ oxide", "nominal_atomic_percent": {"B": 10.18, "Na": 11.41, "O": 59.27, "Si": 19.14}, "how_its_cells_were_made": "The learned potential PET-MAD-S 1.6 cooled 6 melts of about 102 atoms (starting temperature 4000 to 4400 K) at 110 to 120 K/ps, with its pressure corrected to DFT's, to 45% of their starting temperature, and then to 300 K in a few ps. VASP, in r²SCAN+rVV10 without spin, then relaxed each glass's atoms and volume at 0 K. Springs kept the hot anions from pairing. So fast a quench leaves more disorder than a real glass has, and the composition may really crystallise or unmix.", "caution": "Some of these results are doubtful; see the notes after them.", "cell": "Number 6 of 6. One cell's values scatter about the glass's.", "atoms_in_the_cell": {"B": 10, "Na": 12, "O": 61, "Si": 20}, "structure": {"method": "A learned potential's quench, last relaxed in r²SCAN+rVV10 by our DFT code.", "cubic_cell_side_angstrom": 11.234, "positions_angstrom": {"B": [[5.29, 7.18, 6.2], [10.25, 5.95, 3.17], [2.24, 9.39, 6.08], [10.86, 10.72, 9.04], [5.29, 4.63, 8.53], [5.02, 10.02, 3.14], [5.95, 9.46, 7.56], [6.02, 7.41, 1.41], [1.8, 4.05, 6.29], [1.68, 9.15, 8.47]], "Na": [[8.92, 7.85, 0.73], [6.27, 1.88, 9.56], [6.18, 6.92, 9.54], [2.14, 10.96, 3.35], [10.81, 4.21, 10.51], [3.18, 8.0, 1.97], [5.81, 3.76, 5.01], [3.08, 2.84, 10.02], [2.42, 6.15, 8.32], [8.18, 10.24, 3.6], [8.82, 1.4, 7.1], [5.41, 0.52, 5.35]], "O": [[0.19, 2.6, 3.14], [5.13, 10.56, 7.63], [8.27, 2.6, 8.81], [0.86, 3.37, 5.59], [1.97, 9.12, 4.79], [5.29, 7.3, 2.42], [7.97, 6.83, 7.98], [0.37, 9.84, 8.39], [9.57, 9.52, 2.14], [6.73, 7.58, 0.37], [2.39, 3.46, 7.37], [2.14, 5.35, 5.99], [11.13, 7.99, 5.25], [6.96, 4.59, 1.21], [2.12, 6.84, 3.8], [7.97, 4.48, 6.89], [4.94, 3.33, 8.1], [10.58, 4.92, 4.04], [6.27, 6.25, 5.94], [9.23, 3.37, 1.43], [2.59, 2.9, 2.34], [8.63, 1.31, 2.97], [10.72, 6.59, 10.2], [0.66, 2.23, 0.52], [0.83, 4.62, 1.45], [7.82, 3.74, 3.6], [10.98, 7.04, 3.03], [9.49, 1.0, 0.43], [3.38, 5.19, 1.39], [3.51, 1.26, 8.13], [1.95, 8.59, 7.14], [0.99, 9.04, 2.67], [1.94, 4.72, 10.3], [4.59, 5.73, 8.38], [4.09, 7.02, 5.58], [1.6, 8.05, 9.41], [4.2, 2.33, 5.71], [1.66, 6.94, 0.5], [3.99, 10.09, 2.42], [0.43, 11.08, 1.37], [5.55, 8.3, 6.97], [9.08, 5.83, 2.38], [10.53, 6.81, 7.59], [11.19, 8.86, 0.18], [7.16, 9.65, 8.18], [6.0, 10.1, 3.93], [9.13, 8.27, 9.43], [6.57, 4.66, 9.12], [7.04, 1.97, 1.0], [9.15, 5.08, 9.24], [7.3, 1.65, 5.29], [9.28, 9.01, 6.78], [5.02, 3.1, 11.01], [2.76, 10.07, 8.88], [9.48, 10.77, 8.73], [0.14, 0.41, 9.94], [9.71, 2.57, 5.05], [3.75, 4.81, 4.0], [5.14, 3.33, 2.44], [2.89, 10.63, 6.29], [8.85, 6.7, 5.54]], "Si": [[11.05, 9.56, 1.66], [10.0, 7.62, 6.28], [0.9, 7.98, 3.95], [3.79, 2.6, 7.19], [10.95, 3.42, 4.46], [1.05, 3.08, 1.86], [5.97, 3.26, 1.0], [3.05, 6.04, 4.83], [3.72, 4.08, 2.53], [8.25, 4.46, 2.18], [8.59, 1.85, 1.43], [0.66, 7.64, 10.64], [9.54, 6.68, 8.93], [8.29, 2.29, 4.27], [8.0, 4.12, 8.54], [8.76, 9.36, 8.28], [7.76, 6.07, 6.57], [3.52, 10.91, 7.77], [11.09, 0.83, 0.23], [2.01, 5.35, 0.5]]}}, "density": {"method": "The volume that VASP's r²SCAN+rVV10 gave after the learned potential's quench.", "known_error": "It was 4% from the measured density (root mean square) in 45 oxide glasses and dense films.", "g_per_cm3": 2.25}, "thermal_conductivity": {"method": "Calculated by the harmonic theory of Allen and Feldman, in r²SCAN+rVV10 without spin, by our plane-wave PAW DFT code. That relaxed the cell's atoms again at its volume, to 0.003 eV/Å, and found its force constants by perturbation theory, at 500 eV and Γ. They were interpolated to 4×4×4 wavevectors, with the long-ranged forces of the Born charges. A mode's diffusivity sums its couplings to the others by the heat flux, and we gave that sum's delta function a Gaussian's standard deviation of 1.4 meV, which is four spacings of the lower half of the modes. The modes have Bose–Einstein statistics, and the structure is frozen at every temperature. Anharmonicity, the long free paths of sound waves, any electrons' heat and a film's interfaces are left out.", "known_error": "It usually reads low, and it failed its check on films. For about 55 bulk oxide glasses at room temperature, it gave a median 0.8 of the measured value, and 0.65 to 1.1 for eight in ten. About a quarter of those were measured as diffusivities, which we multiplied by our own heat capacities. For 19 oxide and nitride films the median was 0.8 too, but that range was 0.5 to 1.6, and it predicted the changes between one laboratory's films no better than assuming none. In–Zn and In–Ga–Zn oxides read 0.45 to 0.75, and no oxide of Hf or Zr could be checked. Other temperatures are nearly unchecked, and the cold values can be much lower still, as Si₃N₄'s was at 100 K.", "at_300_k_w_per_m_k": 0.646, "along_x_y_and_z_at_300_k_w_per_m_k": [0.767, 0.626, 0.546], "by_temperature_w_per_m_k": {"100 K": 0.343, "150 K": 0.459, "200 K": 0.54, "250 K": 0.6, "300 K": 0.646, "400 K": 0.71, "500 K": 0.751, "600 K": 0.778}}, "dielectric_response": {"method": "Perturbation theory in r²SCAN+rVV10 by our DFT code, on a shifted 2×2×2 mesh, with the ions' part from the harmonic modes at Γ. One soft mode can dominate that part in a cell.", "known_error": "These weren't themselves checked against measurements. In 356 oxide cells both constants were a median 2% above those of a method in VASP, whose static constant erred by about 25% against measured oxides. That one was 1.6 to 1.8 times too high for five of nine films with much La or Zr, and only 0.4 to 0.6 of the four highest measured constants, those of Nb₂O₅, SrTa₂O₆, LaLuO₃ and a bismuth borate.", "electronic_dielectric_constant": 2.19, "static_dielectric_constant": 5.16, "mean_born_charges_e": {"B": 2.08, "Na": 1.08, "O": -1.56, "Si": 3.06}}, "notes_on_the_results": {"caution": ["In this cell, as last relaxed in r²SCAN+rVV10 by our DFT code, boron has only two neighbours within 2 Å at 2 of 10 sites. The learned potential's fast quench often leaves such atoms, which a real glass needn't have. In r²SCAN+rVV10, cells with them typically have a harmonic mode at 1,800 to 2,100 cm⁻¹, which cells without them lack."]}, "run_times": ["r²SCAN+rVV10 relaxation, perturbation theory with a field and Allen–Feldman sums in our DFT code (103 atoms): 475 s on 16 vCPUs (AMD EPYC)."]}